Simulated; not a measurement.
{"formula": "ScTaO4", "space_group": "P2/c", "property": "band gap under pressure", "method": {"name": "r²SCAN, from cells of slightly less and more volume with the shape and atoms relaxed, at 0 K", "program": "dft", "known_error": "In our tests of r²SCAN on nine mostly stiff crystals without moments, the gap's dE/d ln V was on average 1.0 eV from the measured one and its dE/dP 7 meV per GPa, though a soft crystal's error per GPa can be many times that."}, "notes": ["The slopes leave out spin–orbit coupling, which can change them.", "The remaining notes are on the crystal's structure and ground state.", "In a wide-gap oxide of Ti, V, Nb, Ta, Mo or W, the gap in r²SCAN is typically 0 to 15% below the measured edge of absorption, by our tests."], "caution": "Some of these results are doubtful; see the notes after them.", "values": {"gap_slope_with_pressure_meV_per_GPa": null, "gap_slope_with_log_volume_eV": null, "least_direct_gap_slope_with_log_volume_eV": null, "hydrostatic_bulk_modulus_GPa": 189}, "structure": {"cell": {"a": 4.807, "b": 5.69, "c": 5.11, "beta": 91.42}, "sites": [["Sc", "2e", 0, 0.1771, 0.25], ["Ta", "2f", 0.5, 0.6778, 0.25], ["O", "4g", 0.2358, 0.1159, 0.5944], ["O", "4g", 0.2824, 0.3932, 0.0646]], "relaxed_in": "r²SCAN", "starting_structure": "a calculated one from the Materials Project"}, "ground_state": {"method": "r²SCAN", "program": "dft", "energy_above_hull_meV_per_atom": 0, "band_gap_eV": 4.66, "band_gap_with_spin_orbit_eV": 4.65, "magnetic_order": "none"}, "notes_on_the_results": {"notes": ["With 2% less and more volume (steps of 0.02 in ln V), and the shape and atoms relaxed, the pressure changes by +3.88 and −3.67 GPa, which is a bulk modulus of 189 GPa. Each 1% of volume changes a by 0.24%, b by 0.45% and c by 0.32%, and the angles too.", "The r²SCAN gap changes by +68 meV when squeezed and by −87 meV when stretched. Those make no single slope. The squeezed side alone gives a dE/d ln V of −3.41 eV and the stretched side −4.34, and neither counts as a result.", "The least direct gap changes by +75 meV when squeezed and by −91 meV when stretched. Those make no single slope. The squeezed side alone gives a dE/d ln V of −3.76 eV and the stretched side −4.54, and neither counts as a result.", "The remaining notes are on the crystal's structure and ground state.", "Learned potentials relaxed some other structures of this formula and put them higher, and DFT didn't calculate them, so one may still be lower."]}, "run_times": {"this_property": ["r²SCAN relaxation in a fixed cell, 7 runs (12 atoms, 300 k-points): from 6 s (1 step) to 40 s (5 steps) on 16 vCPUs, summing to 2.8 min.", "r²SCAN single point with band energies, 3 runs (12 atoms, 72 k-points): from 15 s (bands at 98 k-points) to 17 s (bands at 99 k-points) on 4 vCPUs (AMD EPYC), summing to 48 s.", "Together these used 49 vCPU-minutes."]}}